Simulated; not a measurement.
{"formula": "Pt2SnSb", "space_group": "P-6m2", "property": "orbital make-up of the electronic states", "method": {"name": "r²SCAN, with Löwdin's projections of the states", "program": "our DFT code", "known_error": "In our tests on 61 crystals, our DFT code and VASP agreed within 0.05 eV on a centre and 1 point on a share nine times in ten, but another choice of orbitals often changes a share by 10 to 60% of itself, and typically moves a centre by 0.1 eV, or by 0.3 for an early metal's d and 0.7 for a metal's p."}, "notes": ["Our DFT code projects the states on free atoms' orbitals, made orthogonal by Löwdin's method, and our own script averages over energy, so counts and shares are approximate.", "A shell's centre is the mean energy of the middle 80% of its filled states, over all its element's atoms, and its marks are the means around their 10% and 90% points. Its count includes its share of the bonds, so a formally empty shell has one too.", "Energies are from the Fermi level, and states are counted down to −12 eV, or −17 for Sn 5s, Sn 5p, Sb 5s and Sb 5p. A shell may have gaps between its marks, so its centre is a mean and needn't be a level. Weight in a distant band can pull a mark far out, and the centre too.", "Densities of states are of both spins, and are converged to about 5%, except beside narrow peaks and in dips. Those at the Fermi level are averaged over about 0.1 eV, so beside a steep edge they take in its tail.", "The rest of the states lies in shells that aren't named, such as most elements' outer s, or in no orbital, as between the atoms. Most metals' empty p shells aren't projected on, so their neighbours' counts and shares take in part of that weight.", "These states are calculated without spin–orbit coupling, which would split Pt 5d, Sb 5p and Sn 5p."], "values": {"filled_shells": {"Pt 5d": {"electrons_per_atom": 9.0, "centre_eV": -3.91, "lower_mark_eV": -6.0, "upper_mark_eV": -2.0}, "Sn 5s": {"electrons_per_atom": 1.5, "centre_eV": -7.89, "lower_mark_eV": -9.7, "upper_mark_eV": -2.5}, "Sn 5p": {"electrons_per_atom": 2.5, "centre_eV": -3.97, "lower_mark_eV": -7.6, "upper_mark_eV": -0.8}, "Sb 5s": {"electrons_per_atom": 1.7, "centre_eV": -9.86, "lower_mark_eV": -11.7, "upper_mark_eV": -2.6}, "Sb 5p": {"electrons_per_atom": 3.2, "centre_eV": -4.23, "lower_mark_eV": -7.1, "upper_mark_eV": -0.8}}, "states_at_the_fermi_level_per_eV_per_atom": 0.36, "mean_states_per_eV_per_atom_in_ranges_from_the_fermi_level": {"−1.5 to 0 eV": 0.41, "−0.3 to 0 eV": 0.39, "0 to 0.3 eV": 0.37, "0 to 1.5 eV": 0.39}, "shares_at_the_fermi_level_percent": {"Pt 5d": 36, "Sb 5p": 28, "Sn 5p": 20, "Sn 5s": 6, "Sb 5s": 3, "the rest": 7}, "states_at_the_fermi_level_per_eV_per_atom_of_its_element": {"Pt 5d": 0.26, "Sn 5s": 0.079, "Sn 5p": 0.28, "Sb 5s": 0.041, "Sb 5p": 0.4}}, "structure": {"cell": {"a": 4.158, "c": 5.487}, "sites": [["Pt", "2g", 0, 0, 0.25], ["Sn", "1c", "1/3", "2/3", 0], ["Sb", "1f", "2/3", "1/3", 0.5]], "relaxed_in": "r²SCAN", "starting_structure": "a calculated one, made by putting other elements into a structure from the Materials Project or the Crystallography Open Database and relaxing it with the learned potential PET-OMat"}, "ground_state": {"method": "r²SCAN", "program": "our DFT code", "energy_above_hull_meV_per_atom": 0, "magnetic_order": "none"}, "notes_on_the_results": {"notes": ["Within 1.5 eV of the Fermi level the density of states, per eV and atom and averaged over about 0.1 eV, is highest (0.47) at +1.20 eV. Within 1.5 eV of the Fermi level it is lowest (0.31) at the upper end of that range."]}, "run_times": {"this_property": ["Our DFT code, r²SCAN single point with density of states (4 atoms, 700 k-points, 3,888-point k-mesh for the density of states): 30 s on 4 vCPUs (AMD EPYC)."]}}